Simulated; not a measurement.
{"formula": "Mn4N", "space_group": "Pm-3m", "property": "dilute substitutional solute", "of": {"solute": "Si"}, "method": {"name": "r²SCAN supercell, relaxed in a fixed cell and corrected for its strain", "program": "dft", "known_error": "In pure non-magnetic metals, plain r²SCAN missed 22 measured heats of solution by 0.13 eV on average and up to 0.5, 32 changes of volume by 0.6 Å³ and up to 3.8, with transition metals' the worst, and 18 bindings with a vacancy by 0.07 eV and up to 0.2, and all three heats at saturation were 0.3 to 0.7 eV too high; no compound was checked; no magnet was checked in this functional."}, "notes": ["One atom of Si took the place of one of Mn or N in a ferrimagnetic supercell of 60 atoms that repeats every 9.7 Å, and the atoms were relaxed in the fixed cell. Each of three unlike sites was calculated.", "An element's sites are numbered in the order in which the structure lists them.", "The remaining notes are on the crystal's structure and ground state.", "r²SCAN can give a metal moments that are too large, or that the real one lacks, and can choose the wrong order.", "r²SCAN's large moments on Mn made several metals' volumes over 5% too large in our tests."], "caution": "Some of these results are doubtful; see the notes after them.", "values": {"replaces": "Mn", "site": ["Mn", "1a", 0, 0, 0], "heat_of_solution_from_its_element_eV": 0.1, "chemical_potential_of_the_replaced_atom_for_that_heat_from_its_element_eV": -0.04, "heat_of_solution_at_saturation_eV": 1.25, "change_of_volume_Å3_per_solute_atom": -1.8, "solute_moment_μB": -0.2}, "structure": {"cell": {"a": 3.973}, "sites": [["Mn", "1a", 0, 0, 0], ["Mn", "3c", 0, 0.5, 0.5], ["N", "1b", 0.5, 0.5, 0.5]], "relaxed_in": "r²SCAN", "starting_structure": "a calculated one from the Materials Project"}, "ground_state": {"method": "r²SCAN", "program": "dft", "energy_above_hull_meV_per_atom": 0, "magnetic_order": "ferrimagnetic"}, "notes_on_the_results": {"notes": ["Its heat of solution on Mn1 is 0.10 eV, counted from Si (space group Fd-3m). That is for the growth of the host that favours the solute most, with a chemical potential, counted from the element at 0 K, of −0.04 eV for Mn, in equilibrium with solid Mn₂N (structure by analogy). The heat would be 1.40 eV on Mn2 and 2.21 eV on N, in the growth that favours each. So those differences needn't be site preferences. The Si prefers the site of Mn1 to that of N by 2.29 eV where the host is grown poorest in Mn, and the site of Mn1 to that of N by 2.07 eV where it is poorest in N. At saturation the heat on Mn1 is 1.25 eV, with chemical potentials, counted from the elements at 0 K, of −1.12 eV for Si and 0.00 eV for Mn, in equilibrium with solid Mn₃Si from our own calculations and solid MnSiN₂ from our own calculations. That heat depends on how stable solid Mn₃Si and solid MnSiN₂ really are, for which only a predicted structure was used. The higher the heat at saturation, the less dissolves.", "With the Si on Mn1, relaxing moves the nearest atoms: 12 Mn by 0.03 Å inwards. The Si stays on the site, and as nearest neighbours has 12 Mn at 2.78 Å. By the cell's stress and the host's bulk modulus, each atom of Si would shrink the crystal by 1.8 Å³, or 15% of a mean atom's volume. The Si has a moment of 0.16 μB, against the host's. It changes the crystal's net moment by +4.37 μB.", "On Mn2 the Si would change the volume by −1.7 Å³, has a moment of 0.10 μB along the host's, and has 2 N at 2.02 Å. On N it would change the volume by +19.8 Å³, has next to no moment, and has 6 Mn at 2.18 to 2.30 Å.", "No site between the atoms was calculated. Each cell was relaxed again after the Si had been pushed 0.3 Å off its place, so that no symmetry could hold it. That lowered the cell's energy by 0.21 eV for the lone Si on N, and the results above are for that form. A lower form may still have been missed. Zero-point motion and the entropy of vibrations are left out.", "The remaining notes are on the crystal's structure and ground state.", "Learned potentials relaxed some other structures of this formula and put them higher, and DFT didn't calculate them, so one may still be lower."]}, "run_times": {"this_property": ["Choice of a supercell: 3 s on 16 vCPUs (AMD EPYC).", "r²SCAN single point, 3 runs (5 atoms, 2,304 k-points, spin-polarised): 45 to 53 s each on 4 vCPUs (AMD EPYC), summing to 2.5 min.", "r²SCAN single point, 3 runs (60 atoms, 192 k-points, spin-polarised): 3.4 to 6.8 min each on 16 vCPUs, summing to 14 min.", "r²SCAN single point (60 atoms, 192 k-points, spin-polarised): 7.0 min on 32 vCPUs (AMD EPYC).", "r²SCAN relaxation in a fixed cell, 10 runs (60 atoms, 3×3×3 k-mesh, spin-polarised): from 66 s (4 steps) to 4.2 min (5 steps) on 16 vCPUs (AMD EPYC), summing to 24 min.", "Together these used 14 vCPU-hours.", "Its runs, timed or not, include those on the perfect crystal, but not any shared ones behind its elements' energies and its competing phases."]}}